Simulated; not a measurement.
{"formula": "Ac(CN2)Cl", "space_group": "P2_1/m", "property": "spin–orbit splittings at the band edges", "method": {"name": "r²SCAN with spin–orbit coupling", "program": "dft", "known_error": "In our tests on 11 semiconductors with no atom heavier than tellurium, r²SCAN's split-off energies were typically 5% under the measured ones (in Carrier and Wei, arXiv:cond-mat/0403409), while its gaps are usually too narrow, and its spin splittings have had only one test against measurement (Sakano et al., arXiv:1205.3005)."}, "notes": ["The bands, and so the gap, were made self-consistent with spin–orbit coupling, with no atom moved.", "The crystal has an inversion, which with time reversal keeps every level twofold, so no band's spins are split.", "Coordinates of k are in the reciprocal axes of the conventional cell.", "The remaining notes are on the crystal's structure and ground state.", "The gap in r²SCAN is typically 20 to 30% too narrow, by our tests."], "values": {"r²SCAN_gap_without_the_coupling_eV": 4.31, "r²SCAN_gap_with_the_coupling_eV": 4.31, "valence_top_at": "zone-boundary point k = (0.5, 0, −0.5)", "conduction_bottom_at": "near k = (0, 0.15, 0)", "valence_spin_splitting_meV": 0, "valence_spin_splitting_coefficient_α_eV_Å": 0, "conduction_spin_splitting_meV": 0, "conduction_spin_splitting_coefficient_α_eV_Å": 0}, "structure": {"cell": {"a": 5.413, "b": 4.207, "c": 7.769, "beta": 100.56}, "sites": [["Ac", "2e", 0.1812, 0.25, 0.2361], ["C", "2e", 0.3449, 0.25, 0.8591], ["N", "2e", 0.1234, 0.25, 0.8802], ["N", "2e", 0.5633, 0.25, 0.8423], ["Cl", "2e", 0.7434, 0.25, 0.4548]], "relaxed_in": "r²SCAN", "starting_structure": "a calculated one, made by putting other elements into a structure from the Materials Project or the Crystallography Open Database and relaxing it with the learned potential PET-OMat"}, "ground_state": {"method": "r²SCAN", "program": "dft", "energy_above_hull_meV_per_atom": 0, "magnetic_order": "none"}, "notes_on_the_results": {"notes": ["Without the coupling, neither edge is a threefold level that lies clear of the other bands, so no split-off energy is given."]}, "run_times": {"this_property": ["r²SCAN+SOC single point with band energies (10 atoms, 60 k-points, with a search for the band edges over many further k-points): 1.7 min on 16 vCPUs (AMD EPYC)."]}}